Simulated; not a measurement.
{"formula": "Ni4B3", "space_group": "C2/c", "property": "surface energy and work function", "of": {"face": "(1 1 -1)", "termination": "Ni, with 2 Ni at 0.16 Å beneath it as cut"}, "method": {"name": "r²SCAN on a slab", "program": "dft", "known_error": "In our r²SCAN tests, work functions were 0.2 eV too low on average and up to 0.7 (37 faces of 16 crystals), and five elements' mean surface energies within 21% of measurement; compounds' are untested."}, "notes": ["The slab has no spin, so any moment that Ni would take up at the face is left out.", "The surface stress is rough: in our test on one face of a metal, it went from 0.8 to 1.9 N/m with the mesh and the thickness.", "The cut breaks 30.8 Ni–B (2.04 to 2.47 Å) and 30.8 Ni–Ni (2.48 to 2.60 Å) bonds per nm², for the two new faces together.", "The slab is bare and stoichiometric. A learned potential (PET-OMat) chose its cut and starting positions, from which r²SCAN relaxed it. A reconstruction may have been missed, and no other thickness was tried."], "values": {"surface_energy_J_per_m2": 2.13, "work_function_eV": 4.8, "tensile_surface_stress_averaged_over_directions_N_per_m": 2.6, "outer_atoms_move_out_from_slab_middle_A": {"Ni": -0.09}}, "structure": {"cell": {"a": 6.302, "b": 4.856, "c": 7.795, "beta": 101.69}, "sites": [["Ni", "8f", 0.0455, 0.2479, 0.4959], ["Ni", "8f", 0.207, 0.4287, 0.7914], ["B", "4e", 0, 0.9191, 0.25], ["B", "8f", 0.2353, 0.0759, 0.9399]], "relaxed_in": "r²SCAN", "starting_structure": "a measured one from the Crystallography Open Database", "slab": {"atoms": 42, "thickness_A": 10.8, "surface_cell": {"a": 3.98, "b": 8.16, "gamma": 88.3}}}, "ground_state": {"method": "r²SCAN", "program": "dft", "energy_above_hull_meV_per_atom": 0, "magnetic_order": "none"}, "run_times": {"this_property": ["The learned potential PET-OMat, first guess at the structure, which DFT may not use (14 atoms): 12 s on 4 vCPUs (AMD EPYC).", "The learned potential PET-OMat, screening and relaxations of candidate slabs, 3 runs (at most 112 atoms): from 42 s (1 face) to 4.8 min (13 faces) on 16 vCPUs (AMD EPYC), summing to 7.0 min.", "r²SCAN relaxation in a fixed cell, 4 runs (cell with vacuum): from 2.9 min (28 atoms, 100 k-points, 5 steps) to 6.3 min (42 atoms, 50 k-points, 6 steps) on 16 vCPUs, summing to 21 min.", "r²SCAN single point, 7 runs: from 43 s (14 atoms, 1,764 k-points) to 2.8 min (42 atoms, 98 k-points, cell with vacuum) on 16 vCPUs, summing to 13 min.", "Together these used 11 vCPU-hours.", "These runs were for 4 cuts of its faces together."]}}